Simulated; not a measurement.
{"step": "CH3C(C)CC(CH)CH2* + O* → CH2C(C)CC(CH)CH2* + OH*", "face": "Ru(10-15)", "about": "Part of a network of reactions for the thermal atomic layer deposition of Ru on itself. The slab was cut from the crystal at rev-vdW-DF2's lattice (a = 2.711, c = 4.276 Å), and is 7.2 Å thick, with its lowest 50% of atoms held. It has narrow (0001) terraces, between steps of both close-packed sorts. In rev-vdW-DF2's tests of this slab with Cl, CO and an adatom, a finer k-mesh than the energies' moved an energy of adsorption by up to 0.01 eV (0.6%), a wider cell (where the site was the same) by 0.01 eV (0.6%), and more held layers by 0.13 eV (7.0%), where the percentages are of those energies' mean size.", "method": "Plane-wave PAW DFT in our DFT code. rev-vdW-DF2 made the structures and vibrations, from starts that learned potentials proposed, and r²SCAN+rVV10, optB88-vdW and RPBE are single points on those structures. optB88-vdW is close kin to rev-vdW-DF2, so their agreement shows little, and RPBE has no dispersion, so it binds large fragments too weakly. A star marks what is adsorbed. Each fragment is alone in its cell on a clean face, where a film that grows is crowded and rough. Energies are electronic, with no zero-point energy unless they say so. The slab is Ru80, with its lowest 40 atoms held, in a cell of 1.35 nm² by 25 Å, with a dipole correction. Its k-mesh is 2×2 shifted for structures and 3×3 for energies, which are extrapolated from a Gaussian smearing of 0.2 eV. Each energy had a search for lower electronic states. rev-vdW-DF2's also tested for a magnet, and the other methods have spin only where it found one. Wavenumbers are with the slab held still, so by the reduced mass the stretch of a bond to one of its atoms is too low, by up to about half where that atom is much the lighter. Reactants and products are each at their lowest found, and apart, from runs that aren't among those timed here. Atoms count as bonded within 1.22 times the sum of their covalent radii plus 0.1 Å, and hollows of different stacking aren't told apart.", "search": "The learned potential PET-MAD began 18 scans and 40 guesses with the bonds half made, and refined the lowest, which it also tried at 24 other places. Another learned potential climbed from 32 copies of the lowest tops. DFT tried 2 of the lowest paths, and a lower one may exist. Moves between sites and conformers are taken to be faster than the step. One calculator jumped between all these structures, which is the likely cause of any warning on its trajectory's energy.", "known_errors": ["Against 15 barriers of small molecules on Ru, Rh, Ir and NiAl, derived from measurements (three are those of functionals that match molecular beams, one of them RPBE), the mean absolute error was 0.41 eV (46% of the mean size) in rev-vdW-DF2, 0.50 (55%) in r²SCAN+rVV10, 0.35 (39%) in optB88-vdW and 0.16 (18%) in RPBE. On average rev-vdW-DF2 put the 7 from the gas 0.56 eV (77%) too low, the 5 splittings on the surface 0.29 eV (31%) too low and the 3 recombinations 0.28 eV (22%) too high. In rev-vdW-DF2, 29 differences between them of over 0.2 eV (0.87 on average) were 58% off, and 86% had the right sign. So rev-vdW-DF2 missed our pass mark (0.2 eV and 25%, with differences under 50% off and 85% right in sign). RPBE met it. Trends between faces are barely tested. No measured case had a halogen, a precursor or a large ligand, or was on Mo or a silicide.", "A random 162 steps were searched again on PET-MAD alone, about three times as hard and from another seed. In rev-vdW-DF2 its top was over 0.1 eV lower (about 14% of a typical barrier) in 24, and that much higher in 11. Only 10 of the lower ones were converged saddles that lead to the products, and those were at most 0.5 eV lower.", "As a test of the program alone, VASP made r²SCAN+rVV10 single points on the same structures for 1099 steps of smaller fragments without spin. Its barriers differed from our DFT code's by a mean 0.004 eV (0.6% of their mean size), and by at most 0.03."], "outcome": "The top is a saddle that was converged on DFT's forces, with a negative curvature along its mode. DFT relaxations from its two sides gave the structures before and after it. Those could stop at 0.05 eV/Å, so either may be a shelf and no true minimum.", "top_above_the_reactants_eV": {"rev-vdW-DF2": 1.11, "r²SCAN+rVV10": 1.08, "optB88-vdW": 1.24, "RPBE": 1.46, "range": "0.38 eV, 31% of their mean size (0.16 eV without RPBE)"}, "reaction_energy_eV": {"rev-vdW-DF2": 0.01, "r²SCAN+rVV10": -0.06, "optB88-vdW": -0.04, "RPBE": 0.23, "range": "0.29 eV, of values near zero (0.07 eV without RPBE)", "signs": "differ, but only by RPBE's"}, "rates": {"about": "By transition-state theory, at kT/h over the highest in free energy of the top and the two sides, with no tunnelling, diffusion or count of equivalent paths. Where two fragments meet, a constant is per site, and is to be multiplied by both coverages. The adsorbate's atoms vibrate harmonically on a rigid slab, with imaginary modes and those under 50 cm⁻¹ raised to that, which understates the entropy of what is loosely bound.", "°C": [200, 300, 400], "forward": {"rev-vdW-DF2_zero_point_change_to_the_top_eV": -0.16, "rev-vdW-DF2_prefactor_over_the_top_at_300_°C_per_s": "1.1e+12", "log10_rate_constant_per_s": {"rev-vdW-DF2": [1.8, 3.6, 4.9], "r²SCAN+rVV10": [2.2, 3.9, 5.2], "optB88-vdW": [0.5, 2.5, 3.9], "RPBE": [-1.9, 0.6, 2.3], "range": [4.1, 3.3, 2.9], "range_without_RPBE": [1.7, 1.4, 1.3]}}, "backward": {"rev-vdW-DF2_zero_point_change_to_the_top_eV": -0.17, "rev-vdW-DF2_prefactor_over_the_top_at_300_°C_per_s": "2.8e+12", "log10_rate_constant_per_s": {"rev-vdW-DF2": [2.5, 4.3, 5.5], "r²SCAN+rVV10": [2.2, 4.0, 5.3], "optB88-vdW": [0.6, 2.7, 4.2], "RPBE": [1.1, 3.1, 4.5], "range": [1.9, 1.6, 1.3], "range_without_RPBE": [1.9, 1.6, 1.3]}}}, "in_rev-vdW-DF2": {"apart": {"CH3C(C)CC(CH)CH2*": "C to 4 Ru; C to 1 Ru (×2); C to 2 Ru (×2); C to 3 Ru", "O*": "O to 2 Ru", "CH2C(C)CC(CH)CH2*": "C to 3 Ru; C to 1 Ru (×2); C to 2 Ru (×2)", "OH*": "O to 2 Ru"}, "along_the_path": {"before": {"eV_against_the_top_on_the_structures_mesh": -1.03, "parting_C3–H4_Å": 1.11, "forming_H4–O14_Å": 2.73, "bonded": "C to 4 Ru; C to 1 Ru (×2); C to 2 Ru (×2); C to 3 Ru; O to 2 Ru"}, "top": {"eV_against_the_top_on_the_structures_mesh": 0.0, "parting_C3–H4_Å": 1.44, "forming_H4–O14_Å": 1.33, "bonded": "C to 4 Ru; C to 1 Ru (×4); C to 2 Ru; C to 3 Ru; O to 2 Ru"}, "after": {"eV_against_the_top_on_the_structures_mesh": -0.88, "parting_C3–H4_Å": 2.67, "forming_H4–O14_Å": 0.98, "bonded": "C to 4 Ru; C to 1 Ru (×4); C to 2 Ru; C to 3 Ru; O to 2 Ru"}}, "at_the_top": {"bonds_to_the_slab_Å": {"C1–Ru(s)": [2.0, 2.04, 2.27, 2.4], "C2–Ru(s)": [2.27], "C3–Ru(s)": [2.39], "C7–Ru(s)": [2.06, 2.17], "C8–Ru(s)": [2.5], "C9–Ru(s)": [2.05, 2.21, 2.33], "C11–Ru(s)": [2.14], "O14–Ru(s)": [1.98, 2.0]}, "own_bonds_Å": {"C1–C2": 1.46, "C2–C3": 1.48, "C2–C7": 1.44, "C7–C8": 1.47, "C8–C9": 1.44, "C8–C11": 1.45}, "bader_charge_e": -2.08, "bader_charges_e": {"C1": -0.52, "C2": -0.04, "C3": -0.24, "C7": -0.27, "C8": -0.04, "C9": -0.4, "C11": -0.17, "O14": -0.92}, "work_function_eV": {"clean": 4.87, "with_it": 4.67}, "d_band_centre_of_the_bonded_atoms_when_clean_eV": -1.44, "largest_move_of_a_slab_atom_Å": 0.13, "wavenumbers_cm-1": "1563i 152 196 211 249 274 311 321 334 370 376 403 440 480 497 522 557 582 604 638 667 717 816 888 893 941 963 994 1085 1139 1227 1246 1263 1315 1352 1393 1395 2590 2944 2969 3017 3048", "structure_Å": "C1 0.00 0.00 0.11; C2 -0.92 0.88 0.81; C3 -2.12 0.38 1.53; H4 -3.49 0.02 1.27; H5 -2.51 1.15 2.21; H6 -1.86 -0.55 2.06; C7 -0.35 2.20 0.66; C8 -0.83 3.55 0.97; C9 -2.14 3.94 0.52; H10 -2.54 4.83 1.10; C11 0.08 4.45 1.68; H12 -0.35 5.40 2.00; H13 0.74 3.98 2.42; O14 -4.78 -0.22 1.43; Ru(s) -0.78 1.53 -1.36; Ru(s) -0.50 -1.20 -1.46; Ru(s) 1.52 1.84 -0.13; Ru(s) 1.77 -0.90 -0.12; Ru(s) -2.89 -0.02 -0.70; Ru(s) -1.12 4.24 -1.42; Ru(s) -3.48 5.38 -0.73; Ru(s) -3.25 2.74 -0.72; Ru(s) 1.28 4.52 -0.09; Ru(s) -5.16 1.17 0.05; Ru(s) -4.81 -1.66 0.06"}}, "run_times": ["a search for a fragment's poses with the learned potential PET-MAD (93 atoms): 638 s on 16 vCPUs (AMD EPYC).", "a search for a step's saddles with the learned potential PET-MAD (94 atoms): 500 s on 16 vCPUs (AMD EPYC).", "rev-vdW-DF2 search for a saddle and its ends in our DFT code, with the learned potential PET-MAD choosing the steps (94 atoms): 789 s on 16 vCPUs (AMD EPYC).", "rev-vdW-DF2 relaxation of a slab in our DFT code (80 atoms): 45 s on 16 vCPUs (AMD EPYC).", "rev-vdW-DF2 single point on a slab in our DFT code, with a search for lower electronic states, 3 runs (80 to 94 atoms): 31 to 1,089 s each on 16 vCPUs (AMD EPYC, Intel Xeon).", "r²SCAN+rVV10 single point on a slab in our DFT code, with a search for lower electronic states, 2 runs (80 to 94 atoms): 170 to 488 s each on 16 vCPUs (AMD EPYC, Intel Xeon).", "optB88-vdW single point on a slab in our DFT code, with a search for lower electronic states, 2 runs (80 to 94 atoms): 45 to 204 s each on 16 vCPUs (AMD EPYC, Intel Xeon).", "RPBE single point on a slab in our DFT code, with a search for lower electronic states, 2 runs (80 to 94 atoms): 39 to 63 s each on 16 vCPUs (AMD EPYC).", "searches for saddles and their ends with a learned potential, and not DFT (94 atoms): 30 s on one shared H100.", "rev-vdW-DF2 force constants of an adsorbate by finite differences in our DFT code, 3 runs (94 atoms): 847 to 2,111 s each on 16 vCPUs (Intel Xeon)."]}